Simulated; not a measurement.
{"formula": "Ba5As2O2", "space_group": "Ima2", "property": "Pockels effect", "method": {"name": "r²SCAN perturbation theory for χ⁽²⁾, the Raman tensors and the Born charges, and r²SCAN+rVV10 finite displacements for the vibrations at Γ, in a clamped cell at 0 K and at low optical frequency", "program": "The DFT code, with our own scripts for combining those by Veithen, Gonze and Ghosez's formula", "known_error": "In our tests on three crystals whose gaps in r²SCAN are under 1.5 eV, CdSe's r was 0.9 times the measured one, GaAs's 1.4 times, and CuCl's had the wrong sign."}, "notes": ["r is in Voigt's notation, with x, y and z along a, b and c. Symmetry gives the entries that aren't listed, and all change sign in the inverted crystal.", "Each largest value is over all polarisations of the light and directions of the field. The field's sense, which isn't given, is the one that makes r positive, and its parts' signs follow that.", "A field E changes the refractive index n by −n³rE/2.", "The remaining notes are on the crystal's structure and ground state.", "The gap in r²SCAN+rVV10 is typically 20 to 30% too narrow, by our tests."], "values": {"largest_r_pm_per_V": 3.24, "largest_n3r_pm_per_V": 56.9, "largest_n3r_over_the_permittivity_along_the_field_pm_per_V": 2.78, "of_the_largest_r": {"light_polarised": "along b", "field": "along c", "electrons_part_pm_per_V": -0.15, "ions_part_pm_per_V": 3.39, "clamped_permittivity_along_the_field": 20.4, "vibrations_that_give_most": [{"frequency_cm-1": 89, "part_pm_per_V": 1.82, "kinetic_energy": "72% on As and 27% on Ba"}, {"frequency_cm-1": 43, "part_pm_per_V": 0.97, "kinetic_energy": "89% on Ba"}, {"frequency_cm-1": 79, "part_pm_per_V": 0.68, "kinetic_energy": "92% on Ba"}]}, "r_pm_per_V": {"r23": 3.24, "r51": 1.94, "r33": -1.61, "r42": 0.48, "r13": 0.36}, "electrons_parts_pm_per_V": {"r23": -0.15, "r51": -1.17, "r33": -3.1, "r42": -0.16, "r13": -1.19}, "ions_parts_pm_per_V": {"r23": 3.39, "r51": 3.1, "r33": 1.48, "r42": 0.64, "r13": 1.54}, "refractive_indices_for_light_polarised": {"along a": 2.531, "along b": 2.599, "along c": 2.552}}, "structure": {"cell": {"a": 20.949, "b": 7.514, "c": 7.258}, "sites": [["Ba", "4b", 0.25, 0.1224, 0], ["Ba", "8c", 0.0109, 0.2456, 0.1398], ["Ba", "8c", 0.1413, 0.5526, 0.9161], ["As", "8c", 0.1092, 0.5158, 0.3832], ["O", "4a", 0, 0, 0.3949], ["O", "4b", 0.25, 0.0694, 0.3518]], "relaxed_in": "r²SCAN+rVV10", "starting_structure": "a calculated one from the Open Quantum Materials Database"}, "ground_state": {"method": "r²SCAN+rVV10", "program": "dft", "energy_above_hull_meV_per_atom": 21, "magnetic_order": "none"}, "notes_on_the_results": {"notes": ["The electrons' response keeps r²SCAN's own gap, which is about 1.4 eV on its k-mesh, though a mesh can miss the band edges. The cell is clamped, as above its acoustic resonances, so the part that a piezoelectric strain adds is left out.", "The product n³r is largest for about the same light and field as r.", "The ratio of n³r to the clamped permittivity along the field is largest for about the same light and field as r."]}, "run_times": {"this_property": ["r²SCAN DFPT Raman tensors and χ⁽²⁾ with their ground state (18 atoms, 4×4×4 k-mesh, 6×6×6 k-mesh for the density and further k-points of its own for the field's response): 39 min on 16 vCPUs (Intel Xeon).", "r²SCAN+rVV10 finite-difference Γ-point phonons with their ground state (18 atoms, 36 k-points): 4.3 min on 16 vCPUs (Intel Xeon).", "r²SCAN DFPT permittivity and Born charges with their ground state (18 atoms, 36 k-points, 144-point k-mesh for the density and further k-points of its own for the field's response): 4.3 min on 16 vCPUs (Intel Xeon).", "Together these used 13 vCPU-hours."]}}